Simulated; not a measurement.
{"formula": "Ca2Ni3IrSn4", "space_group": "P-4m2", "property": "magnetic ground state among collinear orders", "method": {"name": "r²SCAN", "program": "dft", "known_error": "On metals of V to Ni other than oxides and halides in our tests, it told rightly whether a magnet has a net moment or is an antiferromagnet in 82 of 96, made strong magnets' net moments 14% too large on average, and gave moments to 13 of 22 that have no magnetic order. Its competing phases and elements may have used any of our builds. Put on one zero, their energies agreed within 0.13 meV per atom in nine of ten, but about one magnetic run in fifty ended in another state."}, "notes": ["The moments are spins alone, and a site's is that within a sphere whose radius is about 0.4 of its atom's shortest bond.", "A label such as Ni1 counts that element's sites, in the structure's order.", "The values with spin–orbit coupling rest on a further run, with no atom moved and the spins started along c. All the others leave it out.", "Plain r²SCAN's moments in the antiferromagnetic metals that we tested were about right where the measured ones are large, but 1 to 2 μB too high where those are about 2 μB or less. Plain r²SCAN also gives moments, small or large, to many metals that have no magnetic order."], "caution": "Some of these results are doubtful; see the notes after them.", "values": {"magnetic_order": "antiferromagnetic", "kind_of_order_is_decided_in_this_method": false, "net_moment_μB_per_formula_unit": 0.0, "site_moments_μB": {"Ni1": [0.36, -0.36]}, "with_spin_orbit": {"sizes_of_spin_moments_μB": {"Ni": {"from": 0.0, "to": 0.38}}}, "without_it_on_the_same_k_points": {"sizes_of_spin_moments_μB": {"Ni": {"from": 0.0, "to": 0.39}}}, "list_of_orders": [{"order": "parallel spins", "energy_meV_per_magnetic_atom": 0}, {"order": "the ground state's order (spins opposed in all of the Ni1–Ni1 pairs at 4.34 Å and all at 10.63 Å)", "energy_meV_per_magnetic_atom": 0.6}, {"order": "spins opposed in none of the Ni1–Ni1 pairs at 4.34 Å and all at 10.63 Å", "energy_meV_per_magnetic_atom": 1.2}, {"order": "spins opposed in all of the Ni1–Ni1 pairs at 4.34 Å and none at 10.63 Å", "energy_meV_per_magnetic_atom": 6.4}]}, "structure": {"cell": {"a": 4.34, "c": 10.625}, "sites": [["Ca", "2g", 0, 0.5, 0.2465], ["Ni", "1a", 0, 0, 0], ["Ni", "2g", 0, 0.5, 0.6296], ["Ir", "1b", 0.5, 0.5, 0], ["Sn", "1c", 0.5, 0.5, 0.5], ["Sn", "1d", 0, 0, 0.5], ["Sn", "2g", 0, 0.5, 0.8651]], "relaxed_in": "r²SCAN", "starting_structure": "a calculated one from the Alexandria database"}, "ground_state": {"method": "r²SCAN", "program": "dft", "energy_above_hull_meV_per_atom": 47}, "notes_on_the_results": {"notes": ["By their coarse meshes of k-points, the list's energies can be several meV off.", "The magnetic order is undecided, since the lowest states are too close to rank with confidence. One of them has a net moment of 0.3 μB per formula unit, and the values are for another. Spins are opposed in all of the Ni1–Ni1 pairs at 4.34 Å and in none at 6.14 Å. The spins form alternating (111) layers, 2.9 Å apart. DFT often gives a metal weak moments that the real one lacks, so this one's may not be real.", "This is the lowest state found from eight collinear starts. The list's distances and energies, per magnetic atom, are from rougher runs with fewer k-points, on the structure relaxed from parallel spins. With the full k-points, and relaxed only where that promised a gain, this state lies 0.4 meV per magnetic atom below parallel spins. Relaxing this order promised next to no gain, so its structure is the one to which the parallel start relaxed. The list leaves out further states, from +16.7 up. The atoms that count as magnetic here are 1/3 of the Ni."]}}